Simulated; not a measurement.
{"molecule": "NbF5(py)", "what": "How pentafluoro(pyridine)niobium ionises, takes up an electron and breaks into ions, in the gas", "formula": "C5H5F5NNb", "ligands": {"py": "pyridine"}, "about": "Each species is calculated as one molecule in vacuum, in its lowest form found. Molecules are chosen to fill series, and some have never been made.", "series": ["The ions of NbF5L (L neutral), in the gas", "Ions by the loss of F from NbF5L (L neutral), in the gas", "Ions by the loss of L from NbF5L (L neutral), in the gas"], "method": {"program": "PySCF 2.15.1, with density fitting. Our own code converges most of its orbitals, by direct minimisation, moves the atoms, and does some of its sums in a faster order.", "structures": "Relaxed in ωB97X-D3(BJ) and def2-TZVP (def2-SVP on C and H past 12 atoms), with core potentials beyond Kr, and with diffuse s and p functions for an anion. Differences of its forces gave the harmonic vibrations. Hirshfeld's charges and spins rest on spherical, spin-restricted Hartree–Fock atoms in their ground configurations, with fractional fillings.", "search": "A neutral's shapes, conformers and spins were searched with the learned potential OrbMol-v2, and then with DFT. Each ion was relaxed in its likely spins, first in def2-SVP, from the neutral's structure, from forms that the potential proposed and, with up to 8 atoms, from stretched and bent ones. It's the lowest form that any start reached, even if its bonds changed. Other isomers weren't searched for, and may lie lower. For NbF5(py)⁺, a low form with other bonds that the search had passed over was then tried in ωB97M-V. Whatever its spin, such a further form is given only if, with the shared terms, it's over 0.05 eV below the first in ωB97M-V, and below it in another functional too.", "energies": "Differences of single points on those structures, with all electrons and scalar relativity (X2C), in x2c-TZVPPall with diffuse s, p and d functions (on H, x2c-TZVPall with a diffuse s). Each electronic state is the lowest found in ωB97X-D3(BJ), and the other methods start from it. Open shells are unrestricted, and so is a singlet where that was found to lower it. The main method is ωB97M-V, whose VV10 term is added after convergence, and B2GP-PLYP is a double hybrid. Each species has the spin that is lowest in ωB97M-V, unless all three other functionals put another lower. PBE0, and r²SCAN more so, tend to spread a hole or an extra electron too widely, which makes such ions too stable. An anion counts only if it holds its electron, in ωB97M-V and at its own structure, since the energy of one that doesn't depends on the basis.", "shared_terms": "Every method's value includes the same spin–orbit shift, from two-component X2C with Boettger's screening, in a split-valence basis, with 30% exact and 70% non-collinear Slater exchange, whose spin part is scaled where a transition metal's spin would otherwise change. In tests that scaling itself lowered a state by up to 0.14 eV (2% of an ionisation energy), and which states had it isn't recorded. The shift can also miss much of a degenerate level's lowering, which matters most in small radicals of heavy metals. Adiabatic values and thresholds are for 0 K, with the same unscaled zero-point energies. Vertical ones have none. An affinity is positive where the anion lies below the neutral.", "neutrals_whose_search_was_refined_in_PBE0-D3(BJ)_in_dft": ["NbF5(py)", "NbF5", "pyridine"]}, "checks_against_measurements": ["On 24 measured vertical ionisation energies of transition metals' compounds (d⁰ and d¹⁰ halides and oxides, metallocenes and two carbonyls), ωB97M-V is off by a mean of 0.22 eV (2.3%), which passes the limit of 5% that was set beforehand, as do its trends. It had no case like this one, so this counts as unchecked.", "On 23 measured adiabatic ionisation energies of transition metals' compounds (small oxides, carbonyls, Cp compounds and three monofluorides), ωB97M-V is off by a mean of 0.22 eV (2.9%), which passes the limit of 5% that was set beforehand, as do its trends. It had no case like this one, so this counts as unchecked.", "On 36 measured adiabatic electron affinities of transition metals' compounds (mostly oxides and carbonyls, with only two halides), ωB97M-V is off by a mean of 0.20 eV (9.8%), which passes the limit of 12% that was set beforehand, as do its trends. It had no case like this one, so this counts as unchecked.", "On 14 measured vertical detachment energies (two thirds of them of metal halides' closed-shell anions), ωB97M-V is off by a mean of 0.13 eV (2.7%), but that is too few to judge. It gave no value for 1 more. Its mean signed error is -2.0%, and its largest is 0.22 eV. Its differences between related molecules are 17% off, and 5 of the 5 that are clearly not zero have the right sign. The other methods' mean errors are PBE0-D3(BJ) 11.1% on 14, r²SCAN-D4 15.0% on 14, B2GP-PLYP-D3(BJ) 5.4% on 14, CCSD(T) 1.2% on 14.", "On 16 measured thresholds of dissociative ionisation (of halomethanes, three hydrides and three carbonyls), ωB97M-V is off by a mean of 0.25 eV (2.1%), which passes the limit of 3% that was set beforehand, as do its trends. It had no case like this one, so this counts as unchecked.", "Vertical affinities and the other thresholds have no check of their own."], "check_of_the_search": "120 of these molecules, of up to 25 atoms, were drawn at random and calculated again from other starts, with twice the search. Of 63 main-group ones, 59 kept their ionisation energies and adiabatic affinity within 0.05 eV (about 0.5% of an ionisation energy), and in 1 a value changed by over 0.2 eV or only one search found the ion. Of 57 with a transition metal, 54 kept their ionisation energies and adiabatic affinity within 0.05 eV (about 0.5% of an ionisation energy), and in none a value changed by over 0.2 eV or only one search found the ion.", "check_in_a_second_code": "Psi4 1.11 repeated ωB97M-V's single points for 56 small molecules drawn at random, from its own first guess and with no search for the electronic state. Of 99 adiabatic ionisation energies and affinities, 88 agree within 0.02 eV (about 0.2% of an ionisation energy, or 1% of an affinity), and 9 differ by over 0.1 eV. In 8 of those Psi4's total energies are the higher, as they would be if it stopped in a higher state. The median difference is 0.3 meV. ", "doubts": ["Some of these results are doubtful; see the notes after them."], "ionisation": {"vertical_ionisation_energy": {"eV": {"ωB97M-V": 10.61, "PBE0-D3(BJ)": 10.59, "r²SCAN-D4": 10.52, "B2GP-PLYP-D3(BJ)": 10.7}, "agreement": "They agree on its sign, and span 0.18 eV (2% of ωB97M-V's).", "of_which_eV": {"spin–orbit": 0.0}}, "adiabatic_ionisation_energy": {"eV": {"ωB97M-V": 10.2, "PBE0-D3(BJ)": 10.18, "r²SCAN-D4": 10.13, "B2GP-PLYP-D3(BJ)": 10.32}, "agreement": "They agree on its sign, and span 0.19 eV (2% of ωB97M-V's).", "of_which_eV": {"zero-point": -0.08, "spin–orbit": 0.0}}, "the_ion's_relaxation_from_the_neutral's_structure_in_ωB97M-V_eV": -0.33, "the_orbital_that_is_emptied_in_ωB97M-V": {"percent_on": {"C 2p": 97}, "rms_radius_Å": 1.7, "without_that_electron_it_is_a": "doublet"}}, "attachment": {"vertical_electron_affinity": {"eV": {"ωB97M-V": 0.77, "PBE0-D3(BJ)": 1.06, "r²SCAN-D4": 1.09, "B2GP-PLYP-D3(BJ)": 0.58}, "agreement": "They agree on its sign, and span 0.51 eV (66% of ωB97M-V's).", "of_which_eV": {"spin–orbit": 0.0}}, "adiabatic_electron_affinity": {"eV": {"ωB97M-V": 1.37, "PBE0-D3(BJ)": 1.21, "r²SCAN-D4": 1.14, "B2GP-PLYP-D3(BJ)": 1.24}, "agreement": "They agree on its sign, and span 0.23 eV (17% of ωB97M-V's).", "of_which_eV": {"zero-point": 0.08, "spin–orbit": 0.01}}, "anion's_vertical_detachment_energy": {"eV": {"ωB97M-V": 2.04, "PBE0-D3(BJ)": 1.9, "r²SCAN-D4": 1.69, "B2GP-PLYP-D3(BJ)": 1.87}, "agreement": "They agree on its sign, and span 0.35 eV (17% of ωB97M-V's).", "of_which_eV": {"spin–orbit": 0.01}}, "the_ion's_relaxation_from_the_neutral's_structure_in_ωB97M-V_eV": -0.52, "the_extra_electron's_orbital_in_the_relaxed_anion_in_ωB97M-V": {"percent_on": {"Nb 4d": 72, "F 2p": 19, "beyond the free atoms' filled and partly filled shells": 9}, "rms_radius_Å": 1.3, "without_that_electron_it_is_a": "singlet"}}, "breaking": {"a_threshold_is": "The least energy that an electron has to bring, for two parts at rest in their lowest forms. An ion can appear later than that, since no barrier or rate of breaking is calculated, and attachment happens only at the molecule's resonances, which aren't calculated either. A negative threshold means that the step gives out energy. To break a bond into neutrals or an ion pair, an electron usually has to excite the molecule first, which can take several eV more than the energy given. Only the breaks that are listed were calculated, and another, such as one within a ligand or the loss of H2 or HX, may need less.", "breaks": [{"parts": [{"species": "NbF4(py)", "name": "tetrafluoro(pyridine)niobium", "spins": {"NbF4(py)": "doublet", "NbF4(py)⁺": "singlet", "NbF4(py)⁻": "triplet"}, "in_ωB97M-V_eV": {"adiabatic ionisation energy": 6.83, "adiabatic electron affinity": 1.21}}, {"species": "F", "name": "fluorine atom", "spins": {"F": "doublet", "F⁺": "triplet", "F⁻": "singlet"}, "in_ωB97M-V_eV": {"adiabatic ionisation energy": 17.43, "adiabatic electron affinity": 3.34}}], "thresholds": [{"bond dissociation energy at 0 K": "NbF5(py) → NbF4(py) + F", "eV": {"ωB97M-V": 5.35, "PBE0-D3(BJ)": 5.24, "r²SCAN-D4": 5.57, "B2GP-PLYP-D3(BJ)": 5.45}, "agreement": "They agree on its sign, and span 0.33 eV (6% of ωB97M-V's).", "of_which_eV": {"zero-point": -0.1, "spin–orbit": -0.01}}, {"dissociative ionisation": "e⁻ + NbF5(py) → NbF4(py)⁺ + F + 2 e⁻", "eV": {"ωB97M-V": 12.18, "PBE0-D3(BJ)": 11.98, "r²SCAN-D4": 12.16, "B2GP-PLYP-D3(BJ)": 12.14}, "agreement": "They agree on its sign, and span 0.20 eV (2% of ωB97M-V's).", "of_which_eV": {"zero-point": -0.05, "spin–orbit": 0.0}, "dissociation_energy_of_NbF5(py)⁺_into_these_in_ωB97M-V_eV": 1.99}, {"dissociative ionisation": "e⁻ + NbF5(py) → NbF4(py) + F⁺ + 2 e⁻", "eV": {"ωB97M-V": 22.78, "PBE0-D3(BJ)": 22.68, "r²SCAN-D4": 23.1, "B2GP-PLYP-D3(BJ)": 22.82}, "agreement": "They agree on its sign, and span 0.42 eV (2% of ωB97M-V's).", "of_which_eV": {"zero-point": -0.1, "spin–orbit": 0.0}, "dissociation_energy_of_NbF5(py)⁺_into_these_in_ωB97M-V_eV": 12.58}, {"dissociative attachment": "e⁻ + NbF5(py) → NbF4(py)⁻ + F", "eV": {"ωB97M-V": 4.14, "PBE0-D3(BJ)": 3.95, "r²SCAN-D4": 4.3, "B2GP-PLYP-D3(BJ)": 4.29}, "agreement": "They agree on its sign, and span 0.35 eV (8% of ωB97M-V's).", "of_which_eV": {"zero-point": -0.2, "spin–orbit": 0.0}, "dissociation_energy_of_NbF5(py)⁻_into_these_in_ωB97M-V_eV": 5.51}, {"dissociative attachment": "e⁻ + NbF5(py) → NbF4(py) + F⁻", "eV": {"ωB97M-V": 2.01, "PBE0-D3(BJ)": 2.03, "r²SCAN-D4": 2.28, "B2GP-PLYP-D3(BJ)": 2.09}, "agreement": "They agree on its sign, and span 0.27 eV (13% of ωB97M-V's).", "of_which_eV": {"zero-point": -0.1, "spin–orbit": 0.0}, "dissociation_energy_of_NbF5(py)⁻_into_these_in_ωB97M-V_eV": 3.38}, {"ion pair": "e⁻ + NbF5(py) → NbF4(py)⁺ + F⁻ + e⁻", "eV": {"ωB97M-V": 8.85, "PBE0-D3(BJ)": 8.76, "r²SCAN-D4": 8.87, "B2GP-PLYP-D3(BJ)": 8.79}, "agreement": "They agree on its sign, and span 0.11 eV (1% of ωB97M-V's).", "of_which_eV": {"zero-point": -0.05, "spin–orbit": 0.0}}]}, {"parts": [{"species": "NbF5", "name": "niobium pentafluoride", "spins": {"NbF5": "singlet", "NbF5⁺": "doublet", "NbF5⁻": "doublet"}, "in_ωB97M-V_eV": {"adiabatic ionisation energy": 13.22, "adiabatic electron affinity": 1.96}}, {"species": "pyridine", "name": "pyridine", "spins": {"pyridine": "singlet", "pyridine⁺": "doublet"}, "in_ωB97M-V_eV": {"adiabatic ionisation energy": 9.12}, "notes": ["No form of pyridine⁻ was found that holds its electron and lies less than 1 eV above pyridine, in ωB97X-D3(BJ) and without zero-point energy."]}], "thresholds": [{"bond dissociation energy at 0 K": "NbF5(py) → NbF5 + pyridine", "eV": {"ωB97M-V": 1.32, "PBE0-D3(BJ)": 1.25, "r²SCAN-D4": 1.28, "B2GP-PLYP-D3(BJ)": 1.39}, "agreement": "They agree on its sign, and span 0.14 eV (11% of ωB97M-V's).", "of_which_eV": {"zero-point": -0.07, "spin–orbit": 0.0}}, {"dissociative ionisation": "e⁻ + NbF5(py) → NbF5⁺ + pyridine + 2 e⁻", "eV": {"ωB97M-V": 14.54, "PBE0-D3(BJ)": 14.39, "r²SCAN-D4": 14.49, "B2GP-PLYP-D3(BJ)": 14.62}, "agreement": "They agree on its sign, and span 0.23 eV (2% of ωB97M-V's).", "of_which_eV": {"zero-point": -0.1, "spin–orbit": 0.0}, "dissociation_energy_of_NbF5(py)⁺_into_these_in_ωB97M-V_eV": 4.35}, {"dissociative ionisation": "e⁻ + NbF5(py) → NbF5 + pyridine⁺ + 2 e⁻", "eV": {"ωB97M-V": 10.44, "PBE0-D3(BJ)": 10.19, "r²SCAN-D4": 10.1, "B2GP-PLYP-D3(BJ)": 10.52}, "agreement": "They agree on its sign, and span 0.42 eV (4% of ωB97M-V's).", "of_which_eV": {"zero-point": -0.13, "spin–orbit": 0.0}, "dissociation_energy_of_NbF5(py)⁺_into_these_in_ωB97M-V_eV": 0.24}, {"dissociative attachment": "e⁻ + NbF5(py) → NbF5⁻ + pyridine", "eV": {"ωB97M-V": -0.64, "PBE0-D3(BJ)": -0.55, "r²SCAN-D4": -0.25, "B2GP-PLYP-D3(BJ)": -0.46}, "agreement": "They agree on its sign, and span 0.39 eV (61% of ωB97M-V's).", "of_which_eV": {"zero-point": -0.14, "spin–orbit": -0.01}, "dissociation_energy_of_NbF5(py)⁻_into_these_in_ωB97M-V_eV": 0.73}, {"ion pair": "e⁻ + NbF5(py) → NbF5⁻ + pyridine⁺ + e⁻", "eV": {"ωB97M-V": 8.48, "PBE0-D3(BJ)": 8.39, "r²SCAN-D4": 8.56, "B2GP-PLYP-D3(BJ)": 8.66}, "agreement": "They agree on its sign, and span 0.27 eV (3% of ωB97M-V's).", "of_which_eV": {"zero-point": -0.19, "spin–orbit": -0.01}}]}], "notes": ["In ωB97M-V the lowest dissociative ionisation here is e⁻ + NbF5(py) → NbF5 + pyridine⁺ + 2 e⁻, at 10.44 eV. It's the lowest in the other methods too.", "In ωB97M-V the lowest dissociative attachment here is e⁻ + NbF5(py) → NbF5⁻ + pyridine, at -0.64 eV. It's the lowest in the other methods too."]}, "structures": [{"species": "NbF5(py)", "spin": "singlet", "in_ωB97X-D3(BJ)": {"parts": [{"part": "Nb", "count": 1, "Hirshfeld_charge_e": 1.02}, {"part": "F", "count": 4, "distances_Å": {"Nb–F": 1.877}, "Hirshfeld_charge_e": -0.27}, {"part": "F", "count": 1, "distances_Å": {"Nb–F": 1.847}, "Hirshfeld_charge_e": -0.23}, {"part": "py", "count": 1, "distances_Å": {"Nb–N": 2.311}, "Hirshfeld_charge_e": 0.27}], "angles_degrees": {"F–Nb–F": [88, 89, 98, 99, 163], "F–Nb–N": [81, 82, 180]}, "zero_point_energy_eV": 2.823, "atoms_Å": "Nb 0.000 0.000 0.000; F -0.116 -0.729 -1.726; F -0.229 -1.719 0.716; F 0.757 1.536 -0.765; F -1.739 0.602 0.159; F 0.632 0.551 1.679; C 2.842 -0.590 -1.348; C 4.151 -1.029 -1.508; C 4.785 -1.652 -0.433; C 4.085 -1.814 0.763; C 2.778 -1.347 0.840; N 2.177 -0.750 -0.197; H 2.297 -0.096 -2.154; H 4.660 -0.881 -2.463; H 5.814 -2.009 -0.526; H 4.541 -2.295 1.630; H 2.183 -1.445 1.750"}}, {"species": "NbF5(py)⁺", "spin": "doublet", "⟨S²⟩_in_ωB97M-V": 0.77, "starts_relaxed": {"by the learned potential": 19, "by DFT": 3}, "in_ωB97X-D3(BJ)": {"parts": [{"part": "Nb", "count": 1, "Hirshfeld_charge_e": 1.07, "Hirshfeld_spin": 0.0}, {"part": "F", "count": 4, "distances_Å": {"Nb–F": 1.87}, "Hirshfeld_charge_e": -0.25, "Hirshfeld_spin": 0.0}, {"part": "F", "count": 1, "distances_Å": {"Nb–F": 1.816}, "Hirshfeld_charge_e": -0.18, "Hirshfeld_spin": 0.0}, {"part": "py", "count": 1, "distances_Å": {"Nb–N": 2.448}, "Hirshfeld_charge_e": 1.11, "Hirshfeld_spin": 0.99}], "angles_degrees": {"F–Nb–F": [86, 87, 88, 104, 153], "F–Nb–N": [76, 77, 180]}, "zero_point_energy_eV": 2.742, "atoms_Å": "Nb 0.000 0.000 0.000; F -0.005 -0.855 -1.662; F -0.059 -1.698 0.784; F 0.884 1.404 -0.864; F -1.702 0.609 0.169; F 0.827 0.562 1.581; C 2.972 -0.625 -1.356; C 4.339 -1.082 -1.528; C 4.977 -1.746 -0.486; C 4.253 -1.938 0.686; C 2.890 -1.447 0.775; N 2.297 -0.815 -0.229; H 2.446 -0.099 -2.162; H 4.838 -0.891 -2.483; H 6.005 -2.103 -0.584; H 4.682 -2.451 1.552; H 2.299 -1.583 1.688"}}, {"species": "NbF5(py)⁻", "spin": "doublet", "⟨S²⟩_in_ωB97M-V": 0.75, "starts_relaxed": {"by the learned potential": 19, "by DFT": 3}, "in_ωB97X-D3(BJ)": {"parts": [{"part": "Nb", "count": 1, "Hirshfeld_charge_e": 0.72, "Hirshfeld_spin": 0.81}, {"part": "F", "count": 2, "distances_Å": {"Nb–F": 1.922}, "Hirshfeld_charge_e": -0.33, "Hirshfeld_spin": 0.0}, {"part": "F", "count": 2, "distances_Å": {"Nb–F": 2.009}, "Hirshfeld_charge_e": -0.39, "Hirshfeld_spin": 0.05}, {"part": "F", "count": 1, "distances_Å": {"Nb–F": 1.949}, "Hirshfeld_charge_e": -0.37, "Hirshfeld_spin": 0.05}, {"part": "py", "count": 1, "distances_Å": {"Nb–N": 2.337}, "Hirshfeld_charge_e": 0.09, "Hirshfeld_spin": 0.03}], "angles_degrees": {"F–Nb–F": [89, 90, 93, 100, 160, 173], "F–Nb–N": [80, 87, 180]}, "zero_point_energy_eV": 2.746, "atoms_Å": "Nb 0.000 0.000 0.000; F 1.070 1.482 0.593; F 0.124 0.704 -1.878; F 0.095 -0.792 1.844; F -1.782 0.737 0.282; F -0.459 -1.734 -0.691; C 2.783 -0.638 -1.483; C 4.060 -1.144 -1.729; C 4.669 -1.925 -0.746; C 3.984 -2.170 0.445; C 2.711 -1.623 0.608; N 2.139 -0.880 -0.341; H 2.232 -0.022 -2.201; H 4.560 -0.927 -2.675; H 5.670 -2.338 -0.906; H 4.424 -2.776 1.241; H 2.107 -1.763 1.510"}}], "notes_on_the_results": {"doubts": ["The methods disagree on the form of NbF5(py)⁺: another is lower in PBE0-D3(BJ) and r²SCAN-D4, by up to 0.23 eV."]}, "run_times": ["ωB97X-D3(BJ) relaxations of a neutral species, with its vibrations, and its single points in four functionals and with spin–orbit coupling, and its ions at that structure, its Hartree–Fock orbitals and its dipole in small fields, in PySCF, 2 runs (16 to 17 atoms): 1,286 to 2,081 s each on 16 vCPUs (AMD EPYC).", "search over the ions' shapes, conformers and spins, with the learned potential OrbMol-v2, 4 runs (6 to 17 atoms): 28 to 87 s each on 4 vCPUs (AMD EPYC).", "ωB97X-D3(BJ) relaxations of a cation, with its vibrations, and its single points in four functionals and with spin–orbit coupling, in PySCF, 2 runs (16 to 17 atoms): 677 to 1,310 s each on 16 vCPUs (AMD EPYC, Intel Xeon).", "ωB97X-D3(BJ) relaxations of an anion, with its vibrations, and its single points in four functionals and with spin–orbit coupling, in PySCF, 2 runs (16 to 17 atoms): 1,996 to 2,670 s each on 16 vCPUs (AMD EPYC, Intel Xeon).", "ωB97X-D3(BJ) relaxations of a cation, with its vibrations, and its single points in four functionals and with spin–orbit coupling, in PySCF (17 atoms): 880 s on 8 vCPUs (AMD EPYC).", "search over shapes, conformers and spins, with the learned potential OrbMol-v2 (16 atoms): 52 s on 4 vCPUs (AMD EPYC).", "ωB97X-D3(BJ) relaxations of a neutral species, with its vibrations, and its single points in four functionals and with spin–orbit coupling, and its ions at that structure, its Hartree–Fock orbitals and its dipole in small fields, in PySCF, 3 runs (1 to 11 atoms): 14 to 707 s each on 4 vCPUs (AMD EPYC).", "ωB97X-D3(BJ) relaxations of a cation, with its vibrations, and its single points in four functionals and with spin–orbit coupling, in PySCF, 3 runs (1 to 11 atoms): 10 to 1,861 s each on 4 vCPUs (AMD EPYC, Intel Xeon).", "ωB97X-D3(BJ) relaxations of an anion, with its vibrations, and its single points in four functionals and with spin–orbit coupling, in PySCF, 2 runs (1 to 6 atoms): 13 to 857 s each on 4 vCPUs (AMD EPYC).", "ωB97X-D3(BJ) relaxations of an anion, in PySCF (11 atoms): 216 s on 4 vCPUs (AMD EPYC)."]}